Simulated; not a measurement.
{"formula": "Fr2FeS2", "space_group": "Ibam", "property": "effective masses", "method": {"name": "r²SCAN+rVV10 without spin–orbit coupling or phonons, as the bare bands' conductivity masses, averaged over each edge's carriers at 300 K", "program": "The DFT code and BoltzTraP2 26.3.1"}, "notes": ["A carrier's mass is the harmonic mean over directions.", "The distance to the next band is the least at one k-point, among the states within 0.1 eV of the edge.", "A density-of-states mass is that of one band with both spins which would hold as many carriers.", "The moments are held in their order, which a real crystal may have lost at 300 K. Another order, even of nearly the same energy, can halve or double a heavy mass.", "Values are capped at 50 mₑ. A heavier mass is only rough, and the interpolation's noise can make it far too light.", "Coordinates of k are in the reciprocal axes of the conventional cell.", "The remaining notes are on the crystal's structure and ground state.", "Nearly all the compounds of Fr from which the hull is built are copies of like elements' compounds, so a missing competing phase is likelier than usual.", "r²SCAN's large moments can open a gap in a chalcogenide or pnictide of Fe, Co or Ni that is really a metal, as FeSe is, though a real gap may also be over twice as wide.", "r²SCAN+rVV10 can choose the wrong magnetic order, or give one to a crystal that really has none.", "r²SCAN puts the magnetic metals Cr, Fe and Co too low in energy beside many of their compounds, so this crystal's energy above the hull may be too high."], "caution": "Some of these results are doubtful; see the notes after them.", "structure": {"cell": {"a": 7.419, "b": 14.098, "c": 6.217}, "sites": [["Fr", "8j", 0.1659, 0.3476, 0], ["Fe", "4a", 0, 0, 0.25], ["S", "8j", 0.1682, 0.0896, 0]], "relaxed_in": "r²SCAN+rVV10", "starting_structure": "a guess, made by putting other elements into another crystal's structure, with its cell estimated from like compounds, by learned potentials and a fit to DFT's volumes"}, "values": {"electron_mass_mₑ": 1.1, "electron_masses_by_direction_mₑ": {"along c": 0.53, "along b": 2.2, "along a": 2.7}, "electron_density_of_states_mass_mₑ": 0.83, "effective_density_of_conduction_states_at_300_K_per_cm3": 1.9e+19, "conduction_bottom_at": "zone-boundary point k = (0, 1, 0)", "distance_to_the_next_conduction_band_of_its_spin_eV": 0.24, "distance_to_the_conduction_bottom_of_the_other_spin_eV": 0.35, "hole_mass_mₑ": 13, "hole_masses_by_direction_mₑ": {"along a": 6.1, "along c": 19, "along b": "over 50"}, "hole_density_of_states_mass_mₑ": 8.2, "effective_density_of_valence_states_at_300_K_per_cm3": 5.9e+20, "valence_top_at": "Γ", "distance_to_the_next_valence_band_of_its_spin_eV": 0.0, "distance_to_the_valence_top_of_the_other_spin_eV": 0.5}, "ground_state": {"method": "r²SCAN+rVV10", "program": "dft", "energy_above_hull_meV_per_atom": 24, "magnetic_order": "ferromagnetic", "kind_of_order_is_decided_in_this_method": false}, "notes_on_the_results": {"notes": ["Holes, whose edge lies at Γ: 6.14 mₑ along a, 19.2 along c and 110 along b, with a harmonic mean of 13.4. Their density-of-states mass, that of one band with both spins which would hold as many carriers as all their valleys do, is 8.18 mₑ. At the edge's own wavevector, the next band of its spin lies 0.07 eV lower. Among the states within 0.1 eV of the edge, that vertical distance falls to zero. The other spin's edge lies about 0.50 eV lower.", "HSE06 puts the conduction bottom at Γ, so the electrons' masses may differ from these.", "HSE06 puts the valence top at zone-boundary point k = (0, 1, 0), so the holes' masses may differ from these.", "The gap of these bands, 0.96 eV, is well under HSE06's, 2.30, but HSE06 can overstate the gaps of such compounds, so either may be the nearer.", "A check of the slopes at some points suggests that the interpolation makes the holes about 10% too heavy.", "The remaining notes are on the crystal's structure and ground state.", "The magnetic order is undecided, since the lowest states are too close to rank with confidence.", "The gap depends on the order: in r²SCAN+rVV10 and on the same k-points, another state, with opposed spins and no net moment, has a gap that is 0.09 eV wider."], "on_the_method": {"known_error": "We have no test on magnets or on bands as narrow as its holes', whose masses depend strongly on the functional, and whose real carriers often hop as small polarons."}}, "run_times": {"this_property": ["r²SCAN+rVV10 single point with band energies, 6 runs (10 atoms, 128 k-points, spin-polarised): from 43 s (bands at 34 k-points) to 2.0 min (bands at 320 k-points) on 16 vCPUs, summing to 7.4 min.", "BoltzTraP2, band interpolation and Boltzmann transport (10 atoms, 7 bands, 407 irreducible k-points): 10 s on 4 vCPUs (AMD EPYC).", "Together these used 2.0 vCPU-hours."]}}